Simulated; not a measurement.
{"formula": "Sr4Bi2O", "space_group": "I4mm", "property": "Raman spectrum", "method": {"name": "harmonic modes at Γ, from force constants by displacements in r²SCAN+rVV10, and Born charges and Raman tensors by perturbation theory in r²SCAN, with Placzek's formula for a powder's areas at 532 nm and 300 K, off resonance", "program": "The DFT code, with our own scripts for the modes, their symmetries and their areas", "known_error": "In our tests on 40 insulators, half of 110 measured Raman lines were met within 1.4%, and nine in ten within 7%; the line of largest area was the one that is measured strongest in 8 of 10 crystals (whose spectra we took from memory), and no efficiency was set against a measured one."}, "notes": ["Strongest means of largest area. Widths aren't calculated, and a narrow line may stand taller.", "Only a few kinds of bond are examined in naming a mode's motion, so it may also stretch others.", "The vibrations are calculated without spin–orbit coupling, which can shift them with such heavy atoms.", "The remaining notes are on the crystal's structure and ground state.", "Without spin–orbit coupling, the gap in r²SCAN+rVV10 of a compound of Pb, Bi or Po can be far wider than the real one, as it is in PbTe and Bi₂Te₃.", "With spin–orbit coupling a gap in r²SCAN+rVV10 is usually too narrow, so it needn't be nearer the real one than the gap without."], "caution": "Some of these results are doubtful; see the notes after them.", "values": {"lines_allowed_by_symmetry": 12, "strongest_line_cm-1": 98, "strongest_line_percent_of_area": 26, "strongest_line_efficiency_1e-9_per_cm_per_sr": 440, "total_efficiency_1e-9_per_cm_per_sr": 1700, "lines": [{"frequency_cm-1": 55, "symmetry": "E", "area_percent_of_strongest": 31, "kinetic_energy_and_motion": "Bi 82%, Sr 18%"}, {"frequency_cm-1": 58, "symmetry": "A1", "area_percent_of_strongest": 94, "kinetic_energy_and_motion": "Sr 62%, O 28%"}, {"frequency_cm-1": 85, "symmetry": "E", "area_percent_of_strongest": 32, "kinetic_energy_and_motion": "Sr 72%, Bi 28%"}, {"frequency_cm-1": 89, "symmetry": "A1", "area_percent_of_strongest": 11, "kinetic_energy_and_motion": "Bi 90%"}, {"frequency_cm-1": 90, "symmetry": "E", "area_percent_of_strongest": 9, "kinetic_energy_and_motion": "Sr 76%, Bi 22%"}, {"frequency_cm-1": 95, "symmetry": "B1", "area_percent_of_strongest": "<1", "kinetic_energy_and_motion": "Sr 100%"}, {"frequency_cm-1": 98, "symmetry": "E", "area_percent_of_strongest": 100, "kinetic_energy_and_motion": "Sr 86%"}, {"frequency_cm-1": 104, "symmetry": "A1", "area_percent_of_strongest": 20, "kinetic_energy_and_motion": "Sr 64%, Bi 34%"}, {"frequency_cm-1": 119, "symmetry": "A1", "area_percent_of_strongest": 70, "kinetic_energy_and_motion": "Sr 82%"}, {"frequency_cm-1": 158, "symmetry": "E", "area_percent_of_strongest": "<1", "kinetic_energy_and_motion": "Sr 97%"}, {"frequency_cm-1": 227, "symmetry": "A1", "area_percent_of_strongest": 9, "kinetic_energy_and_motion": "O 60%, Sr 40%"}, {"frequency_cm-1": 287, "symmetry": "E", "area_percent_of_strongest": 1, "kinetic_energy_and_motion": "O 94%; stretches Sr–O"}], "optical_modes_by_where_symmetry_allows_them": {"Raman": "B1", "Raman and infrared": "5A1 + 6E"}, "mean_electronic_permittivity": 8.1}, "structure": {"cell": {"a": 4.995, "c": 17.521}, "sites": [["Sr", "2a", 0, 0, 0], ["Sr", "2a", 0, 0, 0.3353], ["Sr", "4b", 0, 0.5, 0.1631], ["Bi", "2a", 0, 0, 0.5253], ["Bi", "2a", 0, 0, 0.8028], ["O", "2a", 0, 0, 0.1549]], "relaxed_in": "r²SCAN+rVV10", "starting_structure": "a calculated one from the Materials Project"}, "ground_state": {"method": "r²SCAN+rVV10", "program": "dft", "energy_above_hull_meV_per_atom": 0, "magnetic_order": "none"}, "notes_on_the_results": {"notes": ["The line at 58 cm⁻¹ is 94% as strong as the strongest, so a small error could make them change places.", "For the three strongest lines, the sites with at least 15% of the kinetic energy are: Sr1 (61%) and Sr2 (20%) in the E line at 98 cm⁻¹; Sr2 (48%) and O (28%) in the A1 line at 58 cm⁻¹; Sr1 (32%), Sr2 (30%) and Sr3 (21%) in the A1 line at 119 cm⁻¹. An element's sites are numbered in the structure's order.", "With a least direct gap of only 1.38 eV in r²SCAN+rVV10, the Raman strengths are rough, and in our test a gap of 1.2 eV gave ZnO the wrong strongest line. They grow fast as a gap narrows, so any error in the gap shows in them, and a laser of 2.33 eV that is near the real gap, or above it, gives other strengths, by resonance.", "Polar modes are given at their transverse frequencies, with only the Raman area that is scattered within about 15 cm⁻¹ of those. Their longitudinal and oblique waves scatter at other frequencies, up to 325 cm⁻¹, and are left out of the lines, the total and the shares.", "A separate calculation of its harmonic spectrum, by frozen waves, found no imaginary mode at its own wavevectors."]}, "run_times": {"this_property": ["r²SCAN+rVV10 finite-difference Γ-point phonons with their ground state, 2 runs (7 atoms): 40 s (100 k-points) and 2.0 min (392 k-points) on 16 vCPUs (AMD EPYC).", "r²SCAN DFPT permittivity and Born charges with their ground state (7 atoms, 100 k-points, further k-points of its own for the field's response): 29 s on 16 vCPUs (AMD EPYC).", "r²SCAN DFPT Raman tensors and χ⁽²⁾ with their ground state (7 atoms, 5×5×5 k-mesh, 14×14×14 k-mesh for the density and further k-points of its own for the field's response): 7.2 min on 16 vCPUs (AMD EPYC).", "Together these used 2.8 vCPU-hours."]}}